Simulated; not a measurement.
{"series": "Fluorite oxides with 2 Al on cation sites, 1 Si on cation sites and 1 anion vacancy, in a cell of 32 formula units, stress-free", "what_changes": "the host", "about": "These values are gathered from the members' own records, and the series may have further members that aren't given here. A pair of members is compared in the methods that have both. The methods disagree on it if two put it in opposite orders, each by more than any stated margin, and it's otherwise too close to tell if one is within that margin. Signs are counted likewise. A percentage is null where the mean size is within the margin. Agreement between methods doesn't show that they're right.", "quantities": [{"quantity": "the monoclinic (P2₁/c) phase's energy over the polar phase's, in meV per formula unit", "methods_and_checks": ["DFT, from structures that the learned potential PET-MAD proposed. Each semilocal functional has its own relaxations, and any other method is a single point on those of r²SCAN+rVV10. The nearest checks against measurements follow, for r²SCAN+rVV10. The tetragonal phase's energy over the monoclinic's at 0 K, against the heats of that change in hot HfO2 and ZrO2: 28% too high on 2 values (mark 30%); the change is 98% off. This missed our marks. Whether the dopants with which one lab found a high remanent polarisation (Y, La, Sr, Ba, Nd, Sm and Er) favour polar over monoclinic HfO2, at 6.25%, more than those with a low one (Al, Ga, In, Mg, Co and Ni): 42 of 42 pairs go the right way. This met our marks. The order within either group wasn't tested. Which way HfO2's phases move with more Y, Sr, Ba, Mg or Ce, against experiment: 5 of 6 go the right way. This met our marks. The wrong one is Mg's."], "members": [{"member": "Hf0.5Zr0.5O2", "note": "Its own record lists a doubt. The cell that is listed as the polar phase is strongly distorted, and lies 25% of the way to the tetragonal phase.", "r²SCAN+rVV10": -25.3, "r²SCAN": -43.4, "PBEsol": -39.4, "LDA": -23.3, "HSE06": -56.5}, {"member": "HfO2", "r²SCAN+rVV10": -32.9, "r²SCAN": -51.4, "PBEsol": -45.7, "LDA": -31.7, "HSE06": -61.0}, {"member": "ZrO2", "note": "Its own record lists a doubt. The cell that is listed as the polar phase is strongly distorted, and lies 31% of the way to the tetragonal phase. The cell that is listed as the monoclinic phase is strongly distorted, and lies 28% of the way to the tetragonal phase.", "r²SCAN+rVV10": -19.8, "r²SCAN": -37.3, "PBEsol": -32.5, "LDA": -14.5, "HSE06": -50.6}], "agreement": {"margin": 2.0, "all methods": {"on_each_member's_sign": {"agree": 3, "disagree": 0}, "on_each_pair's_order": {"agree": 3, "disagree": 0}}, "r²SCAN against r²SCAN+rVV10": {"on_each_member's_sign": {"agree": 3, "disagree": 0}, "on_each_pair's_order": {"agree": 3, "disagree": 0}, "mean_difference": -18.0, "mean_absolute_difference_as_percent_of_the_mean_size": 69.4, "mean_absolute_difference_in_changes_between_members_as_percent_of_their_mean_size": 7.6}, "PBEsol against r²SCAN+rVV10": {"on_each_member's_sign": {"agree": 3, "disagree": 0}, "on_each_pair's_order": {"agree": 3, "disagree": 0}, "mean_difference": -13.2, "mean_absolute_difference_as_percent_of_the_mean_size": 50.8, "mean_absolute_difference_in_changes_between_members_as_percent_of_their_mean_size": 10.7}, "LDA against r²SCAN+rVV10": {"on_each_member's_sign": {"agree": 3, "disagree": 0}, "on_each_pair's_order": {"agree": 3, "disagree": 0}, "mean_difference": 2.83, "mean_absolute_difference_as_percent_of_the_mean_size": 10.9, "mean_absolute_difference_in_changes_between_members_as_percent_of_their_mean_size": 31.3}, "HSE06 against r²SCAN+rVV10": {"on_each_member's_sign": {"agree": 3, "disagree": 0}, "on_each_pair's_order": {"agree": 3, "disagree": 0}, "mean_difference": -30.0, "mean_absolute_difference_as_percent_of_the_mean_size": 115.5, "mean_absolute_difference_in_changes_between_members_as_percent_of_their_mean_size": 23.7}}}, {"quantity": "the tetragonal (P4₂/nmc) phase's energy over the polar phase's, in meV per formula unit", "methods_and_checks": ["DFT, from structures that the learned potential PET-MAD proposed. Each semilocal functional has its own relaxations, and any other method is a single point on those of r²SCAN+rVV10. The nearest checks against measurements follow, for r²SCAN+rVV10. The tetragonal phase's energy over the monoclinic's at 0 K, against the heats of that change in hot HfO2 and ZrO2: 28% too high on 2 values (mark 30%); the change is 98% off. This missed our marks. Whether the dopants with which one lab found a high remanent polarisation (Y, La, Sr, Ba, Nd, Sm and Er) favour polar over monoclinic HfO2, at 6.25%, more than those with a low one (Al, Ga, In, Mg, Co and Ni): 42 of 42 pairs go the right way. This met our marks. The order within either group wasn't tested. Which way HfO2's phases move with more Y, Sr, Ba, Mg or Ce, against experiment: 5 of 6 go the right way. This met our marks. The wrong one is Mg's."], "members": [{"member": "Hf0.5Zr0.5O2", "note": "Its own record lists a doubt. The cell that is listed as the polar phase is strongly distorted, and lies 25% of the way to the tetragonal phase. The cell that is listed as tetragonal is so only on average. It has distorted with the cell's own period, and only 39% of the Hf and Zr that could have eight bonds keep them. An undistorted tetragonal phase would lie higher.", "r²SCAN+rVV10": -37.6, "r²SCAN": -39.2, "PBEsol": -31.2, "LDA": -33.4, "HSE06": -40.9}, {"member": "HfO2", "note": "Its own record lists a doubt. The cell that is listed as tetragonal is so only on average. It has distorted with the cell's own period, and only 39% of the Hf and Zr that could have eight bonds keep them. An undistorted tetragonal phase would lie higher.", "r²SCAN+rVV10": -30.1, "r²SCAN": -31.8, "PBEsol": -24.3, "LDA": -25.1, "HSE06": -34.8}, {"member": "ZrO2", "note": "Its own record lists a doubt. The cell that is listed as the polar phase is strongly distorted, and lies 31% of the way to the tetragonal phase.", "r²SCAN+rVV10": -35.5, "r²SCAN": -33.8, "PBEsol": -27.5, "LDA": -38.8, "HSE06": -32.7}], "agreement": {"margin": 2.0, "all methods": {"on_each_member's_sign": {"agree": 3, "disagree": 0}, "on_each_pair's_order": {"agree": 1, "disagree": 2}}, "r²SCAN against r²SCAN+rVV10": {"on_each_member's_sign": {"agree": 3, "disagree": 0}, "on_each_pair's_order": {"agree": 2, "disagree": 0, "too_close_to_tell": 1}, "mean_difference": -0.533, "mean_absolute_difference_as_percent_of_the_mean_size": 4.8, "mean_absolute_difference_in_changes_between_members_as_percent_of_their_mean_size": 45.3}, "PBEsol against r²SCAN+rVV10": {"on_each_member's_sign": {"agree": 3, "disagree": 0}, "on_each_pair's_order": {"agree": 3, "disagree": 0}, "mean_difference": 6.73, "mean_absolute_difference_as_percent_of_the_mean_size": 19.6, "mean_absolute_difference_in_changes_between_members_as_percent_of_their_mean_size": 29.3}, "LDA against r²SCAN+rVV10": {"on_each_member's_sign": {"agree": 3, "disagree": 0}, "on_each_pair's_order": {"agree": 2, "disagree": 1}, "mean_difference": 1.97, "mean_absolute_difference_as_percent_of_the_mean_size": 12.1, "mean_absolute_difference_in_changes_between_members_as_percent_of_their_mean_size": 110.7}, "HSE06 against r²SCAN+rVV10": {"on_each_member's_sign": {"agree": 3, "disagree": 0}, "on_each_pair's_order": {"agree": 2, "disagree": 1}, "mean_difference": -1.73, "mean_absolute_difference_as_percent_of_the_mean_size": 10.5, "mean_absolute_difference_in_changes_between_members_as_percent_of_their_mean_size": 100.0}}}, {"quantity": "the polar phase's gap, in eV", "methods_and_checks": ["DFT, from structures that the learned potential PET-MAD proposed. Each semilocal functional has its own relaxations, and any other method is a single point on those of r²SCAN+rVV10. The gap counts a defect's level. The nearest checks against measurements follow. The HSE06 gap, against a film of Hf0.5Zr0.5O2: 6% too high on 1 value (mark 10%). This met our marks."], "members": [{"member": "Hf0.5Zr0.5O2", "note": "Its own record lists a doubt. The cell that is listed as the polar phase is strongly distorted, and lies 25% of the way to the tetragonal phase.", "r²SCAN+rVV10": 4.07, "r²SCAN": 4.09, "PBEsol": 3.63, "LDA": 3.63, "HSE06": 5.2}, {"member": "HfO2", "r²SCAN+rVV10": 4.35, "r²SCAN": 4.38, "PBEsol": 3.86, "LDA": 3.85, "HSE06": 5.5}, {"member": "ZrO2", "note": "Its own record lists a doubt. The cell that is listed as the polar phase is strongly distorted, and lies 31% of the way to the tetragonal phase.", "r²SCAN+rVV10": 4.05, "r²SCAN": 4.08, "PBEsol": 3.61, "LDA": 3.61, "HSE06": 5.18}], "agreement": {"margin": 0.03, "all methods": {"on_each_member's_sign": {"agree": 3, "disagree": 0}, "on_each_pair's_order": {"agree": 2, "disagree": 0, "too_close_to_tell": 1}}, "r²SCAN against r²SCAN+rVV10": {"on_each_member's_sign": {"agree": 3, "disagree": 0}, "on_each_pair's_order": {"agree": 2, "disagree": 0, "too_close_to_tell": 1}, "mean_difference": 0.0267, "mean_absolute_difference_as_percent_of_the_mean_size": 0.6, "mean_absolute_difference_in_changes_between_members_as_percent_of_their_mean_size": 3.3}, "PBEsol against r²SCAN+rVV10": {"on_each_member's_sign": {"agree": 3, "disagree": 0}, "on_each_pair's_order": {"agree": 2, "disagree": 0, "too_close_to_tell": 1}, "mean_difference": -0.457, "mean_absolute_difference_as_percent_of_the_mean_size": 11.0, "mean_absolute_difference_in_changes_between_members_as_percent_of_their_mean_size": 16.7}, "LDA against r²SCAN+rVV10": {"on_each_member's_sign": {"agree": 3, "disagree": 0}, "on_each_pair's_order": {"agree": 2, "disagree": 0, "too_close_to_tell": 1}, "mean_difference": -0.46, "mean_absolute_difference_as_percent_of_the_mean_size": 11.1, "mean_absolute_difference_in_changes_between_members_as_percent_of_their_mean_size": 20.0}, "HSE06 against r²SCAN+rVV10": {"on_each_member's_sign": {"agree": 3, "disagree": 0}, "on_each_pair's_order": {"agree": 2, "disagree": 0, "too_close_to_tell": 1}, "mean_difference": 1.14, "mean_absolute_difference_as_percent_of_the_mean_size": 27.3, "mean_absolute_difference_in_changes_between_members_as_percent_of_their_mean_size": 6.7}}}, {"quantity": "the barrier to uniform reversal across the cation planes, in meV per formula unit", "methods_and_checks": ["DFT, from structures that the learned potential PET-MAD proposed. Each semilocal functional has its own relaxations, and any other method is a single point on those of r²SCAN+rVV10. A barrier is its top over the starting state, so it leaves out the larger climb from any lower structure on the way. Barriers have no measured values. The nearest checks against measurements follow, for r²SCAN+rVV10. The steepest slope of a uniform reversal's energy against its polarisation, on the route where it's least, against the coercive fields along c of (111) HfO2 films with Ce, Y or Zr: 7.7 times as large on 5 values (mark 50%). This missed our marks. Films switch by nuclei and moving walls."], "members": [{"member": "Hf0.5Zr0.5O2", "note": "Its own record lists a doubt. The cell that is listed as the polar phase is strongly distorted, and lies 25% of the way to the tetragonal phase.", "r²SCAN+rVV10": 156.9, "r²SCAN": 165.2, "PBEsol": 151.8, "LDA": 151.4, "HSE06": 177.4}, {"member": "HfO2", "r²SCAN+rVV10": 192.1, "r²SCAN": 202.2, "PBEsol": 185.5, "LDA": 178.2, "HSE06": 216.9}, {"member": "ZrO2", "note": "Its own record lists a doubt. The cell that is listed as the polar phase is strongly distorted, and lies 31% of the way to the tetragonal phase.", "r²SCAN+rVV10": 146.1, "r²SCAN": 154.1, "PBEsol": 142.1, "LDA": 141.8, "HSE06": 167.3}], "agreement": {"margin": 2.0, "all methods": {"on_each_member's_sign": {"agree": 3, "disagree": 0}, "on_each_pair's_order": {"agree": 3, "disagree": 0}}, "r²SCAN against r²SCAN+rVV10": {"on_each_member's_sign": {"agree": 3, "disagree": 0}, "on_each_pair's_order": {"agree": 3, "disagree": 0}, "mean_difference": 8.8, "mean_absolute_difference_as_percent_of_the_mean_size": 5.3, "mean_absolute_difference_in_changes_between_members_as_percent_of_their_mean_size": 4.6}, "PBEsol against r²SCAN+rVV10": {"on_each_member's_sign": {"agree": 3, "disagree": 0}, "on_each_pair's_order": {"agree": 3, "disagree": 0}, "mean_difference": -5.23, "mean_absolute_difference_as_percent_of_the_mean_size": 3.2, "mean_absolute_difference_in_changes_between_members_as_percent_of_their_mean_size": 5.7}, "LDA against r²SCAN+rVV10": {"on_each_member's_sign": {"agree": 3, "disagree": 0}, "on_each_pair's_order": {"agree": 3, "disagree": 0}, "mean_difference": -7.9, "mean_absolute_difference_as_percent_of_the_mean_size": 4.8, "mean_absolute_difference_in_changes_between_members_as_percent_of_their_mean_size": 20.9}, "HSE06 against r²SCAN+rVV10": {"on_each_member's_sign": {"agree": 3, "disagree": 0}, "on_each_pair's_order": {"agree": 3, "disagree": 0}, "mean_difference": 22.2, "mean_absolute_difference_as_percent_of_the_mean_size": 13.4, "mean_absolute_difference_in_changes_between_members_as_percent_of_their_mean_size": 9.3}}}, {"quantity": "the barrier on the lowest free path found, in meV per formula unit", "methods_and_checks": ["DFT, from structures that the learned potential PET-MAD proposed. Each semilocal functional has its own relaxations, and any other method is a single point on those of r²SCAN+rVV10. A barrier is its top over the starting state, so it leaves out the larger climb from any lower structure on the way. On a free path the rows of atoms needn't reverse in step, so its barrier depends on the cell's size. The main method is r²SCAN+rVV10. The other methods have only the saddle that is highest in the main one. Barriers have no measured values. The nearest checks against measurements follow, for r²SCAN+rVV10. The steepest slope of a uniform reversal's energy against its polarisation, on the route where it's least, against the coercive fields along c of (111) HfO2 films with Ce, Y or Zr: 7.7 times as large on 5 values (mark 50%). This missed our marks. Films switch by nuclei and moving walls."], "members": [{"member": "Hf0.5Zr0.5O2", "note": "Not every route had a reversed state to search towards. Its own record lists a doubt. The cell that is listed as the polar phase is strongly distorted, and lies 25% of the way to the tetragonal phase.", "r²SCAN+rVV10": 19.5, "r²SCAN": 16.6, "PBEsol": 20.9, "LDA": 22.9, "HSE06": 16.5}, {"member": "HfO2", "note": "No value, for a reason that its own record gives."}, {"member": "ZrO2", "note": "Not every route had a reversed state to search towards. Its own record lists a doubt. The cell that is listed as the polar phase is strongly distorted, and lies 31% of the way to the tetragonal phase.", "r²SCAN+rVV10": 74.0, "r²SCAN": 77.7, "PBEsol": 69.6, "LDA": 70.3, "HSE06": 82.5}], "agreement": {"margin": 2.0, "all methods": {"on_each_member's_sign": {"agree": 2, "disagree": 0}, "on_each_pair's_order": {"agree": 1, "disagree": 0}}, "r²SCAN against r²SCAN+rVV10": {"on_each_member's_sign": {"agree": 2, "disagree": 0}, "on_each_pair's_order": {"agree": 1, "disagree": 0}, "mean_difference": 0.4, "mean_absolute_difference_as_percent_of_the_mean_size": 7.1, "mean_absolute_difference_in_changes_between_members_as_percent_of_their_mean_size": 12.1}, "PBEsol against r²SCAN+rVV10": {"on_each_member's_sign": {"agree": 2, "disagree": 0}, "on_each_pair's_order": {"agree": 1, "disagree": 0}, "mean_difference": -1.5, "mean_absolute_difference_as_percent_of_the_mean_size": 6.2, "mean_absolute_difference_in_changes_between_members_as_percent_of_their_mean_size": 10.6}, "LDA against r²SCAN+rVV10": {"on_each_member's_sign": {"agree": 2, "disagree": 0}, "on_each_pair's_order": {"agree": 1, "disagree": 0}, "mean_difference": -0.15, "mean_absolute_difference_as_percent_of_the_mean_size": 7.6, "mean_absolute_difference_in_changes_between_members_as_percent_of_their_mean_size": 13.0}, "HSE06 against r²SCAN+rVV10": {"on_each_member's_sign": {"agree": 2, "disagree": 0}, "on_each_pair's_order": {"agree": 1, "disagree": 0}, "mean_difference": 2.75, "mean_absolute_difference_as_percent_of_the_mean_size": 12.3, "mean_absolute_difference_in_changes_between_members_as_percent_of_their_mean_size": 21.1}}}, {"quantity": "the polarisation that reverses across the cation planes, in μC/cm²", "methods_and_checks": ["DFT, from structures that the learned potential PET-MAD proposed. Each semilocal functional has its own relaxations, and any other method is a single point on those of r²SCAN+rVV10. The nearest checks against measurements follow, for r²SCAN+rVV10. The polarisation by the tetragonal route, against spontaneous ones inferred from Y-doped HfO2 films: 12% off on 3 values (mark 20%). This met our marks. That polarisation, against √3 times the remanent one of (111) HfO2 films with Ce, Y or Zr: 2.1 times as large on 5 values (mark 20%); the changes are 46% off; 2 of 2 go the right way. This missed our marks. A remanent value counts only the part of a film that is polar and switches."], "members": [{"member": "Hf0.5Zr0.5O2", "note": "Its own record lists a doubt. The cell that is listed as the polar phase is strongly distorted, and lies 25% of the way to the tetragonal phase.", "r²SCAN+rVV10": 82.1, "r²SCAN": 83.3, "PBEsol": 80.7, "LDA": 79.8}, {"member": "HfO2", "r²SCAN+rVV10": 80.9, "r²SCAN": 83.0, "PBEsol": 79.7, "LDA": 78.8}, {"member": "ZrO2", "note": "Its own record lists a doubt. The cell that is listed as the polar phase is strongly distorted, and lies 31% of the way to the tetragonal phase.", "r²SCAN+rVV10": 83.2, "r²SCAN": 84.0, "PBEsol": 81.8, "LDA": 82.2}], "agreement": {"margin": 0.3, "all methods": {"on_each_member's_sign": {"agree": 3, "disagree": 0}, "on_each_pair's_order": {"agree": 2, "disagree": 0, "too_close_to_tell": 1}}, "r²SCAN against r²SCAN+rVV10": {"on_each_member's_sign": {"agree": 3, "disagree": 0}, "on_each_pair's_order": {"agree": 2, "disagree": 0, "too_close_to_tell": 1}, "mean_difference": 1.37, "mean_absolute_difference_as_percent_of_the_mean_size": 1.7, "mean_absolute_difference_in_changes_between_members_as_percent_of_their_mean_size": 56.5}, "PBEsol against r²SCAN+rVV10": {"on_each_member's_sign": {"agree": 3, "disagree": 0}, "on_each_pair's_order": {"agree": 3, "disagree": 0}, "mean_difference": -1.33, "mean_absolute_difference_as_percent_of_the_mean_size": 1.6, "mean_absolute_difference_in_changes_between_members_as_percent_of_their_mean_size": 8.7}, "LDA against r²SCAN+rVV10": {"on_each_member's_sign": {"agree": 3, "disagree": 0}, "on_each_pair's_order": {"agree": 3, "disagree": 0}, "mean_difference": -1.8, "mean_absolute_difference_as_percent_of_the_mean_size": 2.2, "mean_absolute_difference_in_changes_between_members_as_percent_of_their_mean_size": 56.5}}}]}